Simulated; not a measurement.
{"formula": "TlHCO2", "space_group": "Pnna", "property": "spontaneous polarisation and its reversal", "method": {"name": "the symmetry of the structure as r²SCAN relaxed it, within 0.03 Å", "program": "dft", "known_error": "A shallow polar well can be lost in this method, as that of SbSI, a real ferroelectric, was in our tests."}, "notes": ["The values leave out spin–orbit coupling.", "The remaining notes are on the crystal's structure and ground state.", "The gap in r²SCAN is typically 20 to 30% too narrow, by our tests.", "With spin–orbit coupling a gap in r²SCAN is usually too narrow, so it needn't be nearer the real one than the gap without."], "values": {"spontaneous_polarisation_μC_per_cm2": 0}, "structure": {"cell": {"a": 6.759, "b": 7.926, "c": 5.814}, "sites": [["Tl", "4c", 0.25, 0, 0.2364], ["H", "4d", 0.6659, 0.25, 0.25], ["C", "4d", 0.8296, 0.25, 0.25], ["O", "8e", 0.0842, 0.6702, 0.592]], "relaxed_in": "r²SCAN", "starting_structure": "a calculated one from the Materials Project"}, "ground_state": {"method": "r²SCAN", "program": "dft", "energy_above_hull_meV_per_atom": 106, "magnetic_order": "none"}, "notes_on_the_results": {"notes": ["The polar starting structure relaxes into one that isn't polar, and so has nothing to reverse.", "The remaining notes are on the crystal's structure and ground state.", "The crystal's relaxation began in space group Pna2_1 with 20 atoms in the primitive cell, and ended within 0.03 Å of the higher symmetry of space group Pnna."]}}